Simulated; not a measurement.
{"formula": "GeS2", "space_group": "I-42d", "property": "Seebeck coefficient against doping and temperature", "of": {"carriers": "electrons"}, "method": {"name": "Boltzmann equation at a constant relaxation time, on r²SCAN's bands with spin–orbit coupling", "program": "The DFT code and BoltzTraP2 26.3.1"}, "notes": ["BoltzTraP2 interpolated the bands from 183 k-points that symmetry leaves distinct, and misses further points near the edges by about 1 meV.", "Each mass is that of one parabolic band with as many electrons and the same conductivity or Seebeck coefficient.", "The values without an axis are for grains of all orientations side by side.", "While one sign of carrier conducts, the coefficient depends on how the relaxation time changes with energy, and not on its length. The second set of values has scattering in proportion to the density of states, which in doped crystals missed measurements by more, nearly always falling short, and sometimes had the wrong sign.", "Doping only moves the Fermi level in the static crystal's bands, which is crude at 10²¹ per cm³. Phonon drag and polarons are left out, and whether the crystal can be so doped or so heated isn't calculated.", "The remaining notes are on the crystal's structure and ground state.", "The measured crystal that matches it was made under high pressure, and may be only metastable at normal pressure.", "A real form can lie above another if it is made at high pressure or temperature. DFT can also misrank two forms, as r²SCAN puts rutile above anatase, and hcp Co above bcc.", "The gap in r²SCAN is typically 20 to 30% too narrow, by our tests."], "caution": "Some of these results are doubtful; see the notes after them.", "structure": {"cell": {"a": 5.676, "c": 9.018}, "sites": [["Ge", "4a", 0, 0, 0], ["S", "8d", 0.2283, 0.25, 0.125]], "relaxed_in": "r²SCAN", "starting_structure": "a measured one from the Crystallography Open Database"}, "values": {"net_doping_per_cm3": [1e+18, 1e+19, 1e+20, 1e+21], "seebeck_coefficient_microvolt_per_K": {"300 K": [-586, -388, -196, -60], "600 K": [-680, -482, -288, -131], "900 K": [-754, -556, -360, -185]}, "seebeck_coefficient_with_scattering_by_density_of_states_microvolt_per_K": {"300 K": [-547, -350, -162, -7], "600 K": [-620, -422, -226, -45], "900 K": [-674, -476, -278, -92]}, "seebeck_coefficient_by_axis_microvolt_per_K": {"a": {"300 K": [-583, -385, -194, -64], "600 K": [-686, -488, -294, -144], "900 K": [-766, -568, -373, -199]}, "c": {"300 K": [-589, -391, -199, -55], "600 K": [-675, -476, -281, -115], "900 K": [-739, -541, -344, -166]}}, "conductivity_over_relaxation_time_1e18_per_ohm_m_s": {"300 K": [0.026, 0.26, 2.6, 21], "600 K": [0.022, 0.22, 2.2, 18], "900 K": [0.017, 0.17, 1.7, 14]}, "conductivity_over_relaxation_time_by_axis_1e18_per_ohm_m_s": {"a": {"300 K": [0.021, 0.21, 2.0, 16], "600 K": [0.018, 0.18, 1.7, 14], "900 K": [0.014, 0.14, 1.4, 12]}, "c": {"300 K": [0.037, 0.37, 3.7, 30], "600 K": [0.032, 0.32, 3.1, 24], "900 K": [0.023, 0.23, 2.3, 18]}}, "fermi_level_above_the_conduction_band_bottom_eV": {"300 K": [-0.11, -0.05, 0.02, 0.16], "600 K": [-0.29, -0.17, -0.04, 0.12], "900 K": [-0.49, -0.31, -0.13, 0.07]}, "conductivity_mass_in_electron_masses": {"300 K": [1.1, 1.1, 1.1, 1.3], "600 K": [1.3, 1.3, 1.3, 1.6], "900 K": [1.6, 1.6, 1.7, 2.0]}, "seebeck_mass_in_electron_masses": {"300 K": [2.0, 2.0, 2.0, 2.0], "600 K": [2.1, 2.1, 2.1, 2.5], "900 K": [2.5, 2.5, 2.5, 2.8]}, "highest_power_factor_over_relaxation_time_1e10_W_per_m_K2_s": {"300 K": 10, "600 K": 30, "900 K": 49}, "doping_at_that_power_factor_per_cm3": {"300 K": 2e+20, "600 K": 1e+21, "900 K": 1e+21}, "seebeck_coefficient_at_that_power_factor_microvolt_per_K": {"300 K": -155, "600 K": -131, "900 K": -185}, "gap_of_these_bands_eV": 2.96}, "ground_state": {"method": "r²SCAN", "program": "dft", "energy_above_hull_meV_per_atom": 7, "magnetic_order": "none"}, "notes_on_the_results": {"notes": ["The bands have a gap of 2.96 eV, against a gap of 2.96 eV without spin–orbit coupling.", "Within 0.3 eV of their bottom, the conduction bands have minima at a point near k = (0.01, 0, 0.92) (one valley, with one spin), at a point near k = (0, 0, 0.9) (2 valleys, with one spin), at Γ (one valley, 0.22 eV higher), at the zone-boundary point k = (0.5, 0.5, 0) (2 valleys, 0.22 eV higher) and further off at other points. Here k is in the reciprocal axes of the conventional cell. Valleys with a barrier of under 15 meV between them count as one. Where the coupling parts the spins, a valley that is named for a point may lie beside it.", "The highest power factor is sought among the dopings of 10¹⁷ to 10²¹ per cm³ that give the coefficient the carriers' own sign, and leave the Fermi level within 0.5 eV of the gap. At 600 and 900 K it is still rising at one of those limits.", "The remaining notes are on the crystal's structure and ground state.", "Its volume ends 6% larger than in the measured structure from which it began, which is beyond the usual error.", "The crystal lies 7 meV per atom above another structure of this formula, a measured one (COD 2106673) in space group P2_1/c, whose strongest bonds, judged by their lengths, form layers."], "on_the_method": {"known_error": "In our only tests with gaps over 1 eV in r²SCAN, on three oxides and TiCoSb, whose gaps reach 2.2 eV, it fell short of all 14 measured coefficients, typically by a third."}}, "run_times": {"this_property": ["r²SCAN+SOC single point with band energies (6 atoms, 75 k-points, bands at 30 k-points): 23 s on 4 vCPUs (Intel Xeon).", "r²SCAN+SOC single point with band energies, 2 runs (6 atoms, 75 k-points): 11 s (bands at 120 k-points) and 11 s (bands at 69 k-points) on 16 vCPUs (AMD EPYC).", "BoltzTraP2, band interpolation and Boltzmann transport (6 atoms, 16 bands, 183 irreducible k-points): 8 s on 4 vCPUs (AMD EPYC).", "BoltzTraP2, band interpolation and search for valleys (6 atoms, 16 bands, 183 irreducible k-points): 3 s on 4 vCPUs (AMD EPYC).", "Together these used 8.1 vCPU-minutes."]}}